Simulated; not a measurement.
{"formula": "Zr3Al2", "space_group": "P4/mbm", "property": "plasma frequency and Fermi velocity", "method": {"name": "r²SCAN", "program": "The DFT code and BoltzTraP2 26.3.1", "known_error": "In our tests on 28 metals, its plasma frequencies missed the measured ones by 13% in the median and were mostly too high, most of all in the magnets Fe and FeSn, at 1.7 and 2.6 times the measured."}, "notes": ["BoltzTraP2 interpolated the bands from 110 irreducible k-points. The sums over the Fermi surface are at 300 K, without spin–orbit coupling. The plasma frequency is Drude's, unscreened. All electrons are taken to have one mean free path λ, which isn't calculated. Correlations that make electrons heavier are left out."], "structure": {"cell": {"a": 7.675, "c": 3.485}, "sites": [["Zr", "2a", 0, 0, 0], ["Zr", "4h", 0.1772, 0.6772, 0.5], ["Al", "4g", 0.3798, 0.8798, 0]], "relaxed_in": "r²SCAN", "starting_structure": "a calculated one from the Alexandria database"}, "values": {"plasma_frequency_eV": 4.22, "rms_fermi_velocity_1e5_m_per_s": 3.7, "resistivity_times_mean_free_path_1e-16_ohm_m2": 11.0, "lowest_plasma_frequency_eV": 2.84, "highest_plasma_frequency_eV": 6.12, "resistivity_times_mean_free_path_along_best_axis_1e-16_ohm_m2": 5.68, "resistivity_times_mean_free_path_along_worst_axis_1e-16_ohm_m2": 20.5}, "ground_state": {"method": "r²SCAN", "program": "dft", "energy_above_hull_meV_per_atom": 42, "magnetic_order": "none"}, "notes_on_the_results": {"notes": ["The plasma frequency is 2.84 eV in the ab plane and 6.12 along c, with a root mean square of 4.22. On their own k-mesh, these sums have 1.02 states per eV and atom at the Fermi level.", "The resistivity times λ is 20.5 × 10⁻¹⁶ Ω m² in the ab plane and 5.68 along c, with a harmonic mean of 11.0."]}, "run_times": {"this_property": ["r²SCAN single point with band energies (10 atoms, 275 k-points, bands at 48 k-points): 23 s on 4 vCPUs (Intel Xeon).", "r²SCAN single point with band energies, 2 runs (10 atoms, 275 k-points): 7 s (bands at 110 k-points) and 11 s (bands at 320 k-points) on 16 vCPUs (AMD EPYC).", "BoltzTraP2, band interpolation and Boltzmann transport, 2 runs (10 atoms, 10 bands): 4 s (48 irreducible k-points) and 4 s (110 irreducible k-points) on 4 vCPUs (AMD EPYC).", "Together these used 6.9 vCPU-minutes."]}}